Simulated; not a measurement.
{"material": "amorphous Si₀.₉Ge₀.₁O₂ on 4H-SiC", "family": "amorphous insulators on GaN and silicon carbide", "design": {"channel": "4H-SiC", "host": "Si", "guest": "Ge", "share": 0.1, "nitrogen": 0}, "what": "one periodic stack of amorphous Si₀.₉Ge₀.₁O₂ and 4H-SiC(0001), with two interfaces", "formula": "C120Ge4H24O84Si152", "method": "Quenched from the melt with the learned potential PET-MAD, and partly relaxed in r²SCAN with the channel's inner planes held. The barriers use this stack's line-up, HSE06 edges for the channel, and dielectric-dependent PBE0 edges for the vibrating glass. The channel is two mirrored halves, whose backs are capped with hydrogen and face each other across a gap.", "check_against_measurements": {"summary": "Barriers for holes were compared with 18 photoemission values from three groups, mostly of simple oxides on GaN. A change of insulator within one group's values was 0.63 eV off, against 1.03 eV for predicting no change, but among the metal oxides alone it was hardly better than predicting no change. Barriers for electrons failed the same check (1.6 eV off, no better than no change), and oxynitrides, the interface's own dipole and the other properties are unchecked.", "properties": {"barrier for holes": {"bar": "missed, with an error in a change of 0.63 eV, where 0.5 was allowed and predicting no change gives 1.03", "least_change_taken_as_resolved": "0.65 eV"}}, "failed": {"barrier for electrons": "an error in a change of 1.63 eV, against a bar of 0.50 and 1.60 for predicting no change"}}, "known_limit": "Against 12 measured cases on GaN and SiC, ten of this method's conduction edges were within about 0.8 eV, as often high as low. MgO's was about 3 eV too low, and that of an oxide of Al and Ti 1.5 eV too high. So a change in the barrier for electrons between insulators was no better than predicting none.", "caveats": ["By our own rule, a cell is partly crystallised if its cations' strongest Bragg peak is over half a perfect crystal's. Glassy ones have 0.15 to 0.4 of it, and some lie between.", "The hybrid's gaps of these glasses can miss those of real films by about 2 eV either way. Silica's is 9.9 eV against a measured 8.9 (Afanas'ev and Stesmans, 2000), and MgO's barriers on GaN are 2.3 eV for holes and 0.1 for electrons, against a measured 1.2 and 2.8 (Supardan and colleagues, 2019)."], "against_photoemission": "This very pair wasn't compared. In the check's SiO₂ on 4H-SiC, the insulator's conduction edge over the channel's valence edge is 0.13 eV above one group's measured value, and the barrier for holes is 0.88 eV above one group's measured value. This design may miss by another amount.", "quench_ps": 13.8, "partly_crystallised": false, "strongest_bragg_peak_of_the_cations": 0.205, "barriers_ev": {"electrons": 2.818, "holes": 3.291}, "r2scan_gap_at_one_k_point_ev": 1.912, "largest_force_left_ev_angstrom": 0.066, "structure_from_learned_potential": {"lattice_angstrom": [[9.228, 5.328, 0.0], [-9.228, 5.328, 0.0], [0.0, 0.0, 46.637]], "sites_fractional": [["Si", 0.9986, 0.5027, 0.5796], ["Si", 0.1627, 0.838, 0.588], ["Si", 0.9984, 0.9998, 0.5872], ["Si", 0.1634, 0.3257, 0.5845], ["Si", 0.3333, 0.6658, 0.5871], ["Si", 0.3286, 0.1632, 0.5868], ["Si", 0.4866, 0.4954, 0.5875], ["Si", 0.6638, 0.828, 0.5906], ["Si", 0.5002, 0.0025, 0.589], ["Si", 0.6642, 0.3349, 0.5883], ["Si", 0.8221, 0.6687, 0.5904], ["Si", 0.8423, 0.1832, 0.59], ["C", 0.1666, 0.6713, 0.5753], ["C", 0.3328, 0.9988, 0.5739], ["C", 0.1646, 0.1622, 0.5719], ["C", 0.326, 0.4978, 0.5725], ["C", 0.5004, 0.8348, 0.5754], ["C", 0.4963, 0.3322, 0.5749], ["C", 0.6582, 0.6624, 0.5742], ["C", 0.8315, 0.0051, 0.5772], ["C", 0.6693, 0.1701, 0.5757], ["C", 0.8311, 0.5036, 0.5751], ["C", 0.993, 0.83, 0.5744], ["C", 0.002, 0.3376, 0.5721], ["Si", 0.1676, 0.6685, 0.5331], ["Si", 0.3333, 0.9999, 0.5337], ["Si", 0.1666, 0.1654, 0.5326], ["Si", 0.3329, 0.4999, 0.5329], ["Si", 0.501, 0.8339, 0.5344], ["Si", 0.4992, 0.333, 0.534], ["Si", 0.6653, 0.6663, 0.5341], ["Si", 0.8323, 0.0008, 0.535], ["Si", 0.667, 0.1666, 0.5344], ["Si", 0.8321, 0.501, 0.5333], ["Si", 0.9983, 0.8328, 0.534], ["Si", 0.9999, 0.3331, 0.5321], ["C", 0.1667, 0.5, 0.5202], ["C", 0.3333, 0.8333, 0.5202], ["C", 0.1667, 1.0, 0.5202], ["C", 0.3333, 0.3333, 0.5202], ["C", 0.5, 0.6667, 0.5202], ["C", 0.5, 0.1667, 0.5202], ["C", 0.6667, 0.5, 0.5202], ["C", 0.8333, 0.8333, 0.5202], ["C", 0.6667, 1.0, 0.5202], ["C", 0.8333, 0.3333, 0.5202], ["C", 0.0, 0.6667, 0.5202], ["C", 0.0, 0.1667, 0.5202], ["Si", 0.1667, 0.5, 0.4796], ["Si", 0.3333, 0.8333, 0.4796], ["Si", 0.1667, 1.0, 0.4796], ["Si", 0.3333, 0.3333, 0.4796], ["Si", 0.5, 0.6667, 0.4796], ["Si", 0.5, 0.1667, 0.4796], ["Si", 0.6667, 0.5, 0.4796], ["Si", 0.8333, 0.8333, 0.4796], ["Si", 0.6667, 1.0, 0.4796], ["Si", 0.8333, 0.3333, 0.4796], ["Si", 0.0, 0.6667, 0.4796], ["Si", 0.0, 0.1667, 0.4796], ["C", 0.1667, 0.6667, 0.4661], ["C", 0.3333, 0.0, 0.4661], ["C", 0.1667, 0.1667, 0.4661], ["C", 0.3333, 0.5, 0.4661], ["C", 0.5, 0.8333, 0.4661], ["C", 0.5, 0.3333, 0.4661], ["C", 0.6667, 0.6667, 0.4661], ["C", 0.8333, 0.0, 0.4661], ["C", 0.6667, 0.1667, 0.4661], ["C", 0.8333, 0.5, 0.4661], ["C", 0.0, 0.8333, 0.4661], ["C", 0.0, 0.3333, 0.4661], ["Si", 0.1667, 0.6667, 0.4256], ["Si", 0.3333, 0.0, 0.4256], ["Si", 0.1667, 0.1667, 0.4256], ["Si", 0.3333, 0.5, 0.4256], ["Si", 0.5, 0.8333, 0.4256], ["Si", 0.5, 0.3333, 0.4256], ["Si", 0.6667, 0.6667, 0.4256], ["Si", 0.8333, 0.0, 0.4256], ["Si", 0.6667, 0.1667, 0.4256], ["Si", 0.8333, 0.5, 0.4256], ["Si", 0.0, 0.8333, 0.4256], ["Si", 0.0, 0.3333, 0.4256], ["C", 1.0, 0.5, 0.4123], ["C", 0.1667, 0.8333, 0.4123], ["C", 0.0, 0.0, 0.4123], ["C", 0.1667, 0.3333, 0.4123], ["C", 0.3333, 0.6667, 0.4123], ["C", 0.3333, 0.1667, 0.4123], ["C", 0.5, 0.5, 0.4123], ["C", 0.6667, 0.8333, 0.4123], ["C", 0.5, 1.0, 0.4123], ["C", 0.6667, 0.3333, 0.4123], ["C", 0.8333, 0.6667, 0.4123], ["C", 0.8333, 0.1667, 0.4123], ["Si", 1.0, 0.5, 0.3717], ["Si", 0.1667, 0.8333, 0.3717], ["Si", 0.0, 0.0, 0.3717], ["Si", 0.1667, 0.3333, 0.3717], ["Si", 0.3333, 0.6667, 0.3717], ["Si", 0.3333, 0.1667, 0.3717], ["Si", 0.5, 0.5, 0.3717], ["Si", 0.6667, 0.8333, 0.3717], ["Si", 0.5, 1.0, 0.3717], ["Si", 0.6667, 0.3333, 0.3717], ["Si", 0.8333, 0.6667, 0.3717], ["Si", 0.8333, 0.1667, 0.3717], ["C", 0.1667, 0.6667, 0.3581], ["C", 0.3333, 0.0, 0.3581], ["C", 0.1667, 0.1667, 0.3581], ["C", 0.3333, 0.5, 0.3581], ["C", 0.5, 0.8333, 0.3581], ["C", 0.5, 0.3333, 0.3581], ["C", 0.6667, 0.6667, 0.3581], ["C", 0.8333, 0.0, 0.3581], ["C", 0.6667, 0.1667, 0.3581], ["C", 0.8333, 0.5, 0.3581], ["C", 0.0, 0.8333, 0.3581], ["C", 0.0, 0.3333, 0.3581], ["H", 0.1667, 0.6667, 0.3352], ["H", 0.3333, 0.0, 0.3352], ["H", 0.1667, 0.1667, 0.3352], ["H", 0.3333, 0.5, 0.3352], ["H", 0.5, 0.8333, 0.3352], ["H", 0.5, 0.3333, 0.3352], ["H", 0.6667, 0.6667, 0.3352], ["H", 0.8333, 0.0, 0.3352], ["H", 0.6667, 0.1667, 0.3352], ["H", 0.8333, 0.5, 0.3352], ["H", 0.0, 0.8333, 0.3352], ["H", 0.0, 0.3333, 0.3352], ["Si", 0.0059, 0.5077, 0.0011], ["Si", 0.1697, 0.8369, 0.0012], ["Si", 0.0014, 0.0011, 0.0015], ["Si", 0.162, 0.3382, 0.9987], ["Si", 0.34, 0.6691, 0.9987], ["Si", 0.3389, 0.171, 0.9985], ["Si", 0.5005, 0.5, 0.0007], ["Si", 0.6672, 0.8309, 0.9993], ["Si", 0.5024, 0.0069, 0.9987], ["Si", 0.67, 0.3355, 0.0006], ["Si", 0.8344, 0.6687, 0.0015], ["Si", 0.832, 0.1597, 0.0001], ["C", 0.1745, 0.6717, 0.0135], ["C", 0.3359, 0.0042, 0.0132], ["C", 0.1702, 0.1725, 0.0114], ["C", 0.3323, 0.5003, 0.0132], ["C", 0.5029, 0.8383, 0.012], ["C", 0.5022, 0.335, 0.0136], ["C", 0.6667, 0.6665, 0.0141], ["C", 0.8328, 0.9964, 0.0141], ["C", 0.6692, 0.1678, 0.0134], ["C", 0.8359, 0.5023, 0.0133], ["C", 0.0022, 0.8347, 0.015], ["C", 0.9962, 0.3333, 0.0133], ["Si", 0.1688, 0.6677, 0.0541], ["Si", 0.334, 0.001, 0.0538], ["Si", 0.1681, 0.1684, 0.0533], ["Si", 0.3327, 0.4999, 0.0537], ["Si", 0.5004, 0.8345, 0.0533], ["Si", 0.5, 0.3334, 0.054], ["Si", 0.6667, 0.6669, 0.0543], ["Si", 0.8325, 0.9987, 0.0542], ["Si", 0.6671, 0.1665, 0.0539], ["Si", 0.8336, 0.5001, 0.0541], ["Si", 0.0002, 0.8335, 0.0547], ["Si", 0.999, 0.3331, 0.0539], ["C", 0.1667, 0.5, 0.0674], ["C", 0.3333, 0.8333, 0.0674], ["C", 0.1667, 1.0, 0.0674], ["C", 0.3333, 0.3333, 0.0674], ["C", 0.5, 0.6667, 0.0674], ["C", 0.5, 0.1667, 0.0674], ["C", 0.6667, 0.5, 0.0674], ["C", 0.8333, 0.8333, 0.0674], ["C", 0.6667, 1.0, 0.0674], ["C", 0.8333, 0.3333, 0.0674], ["C", 0.0, 0.6667, 0.0674], ["C", 0.0, 0.1667, 0.0674], ["Si", 0.1667, 0.5, 0.108], ["Si", 0.3333, 0.8333, 0.108], ["Si", 0.1667, 1.0, 0.108], ["Si", 0.3333, 0.3333, 0.108], ["Si", 0.5, 0.6667, 0.108], ["Si", 0.5, 0.1667, 0.108], ["Si", 0.6667, 0.5, 0.108], ["Si", 0.8333, 0.8333, 0.108], ["Si", 0.6667, 1.0, 0.108], ["Si", 0.8333, 0.3333, 0.108], ["Si", 0.0, 0.6667, 0.108], ["Si", 0.0, 0.1667, 0.108], ["C", 0.1667, 0.6667, 0.1215], ["C", 0.3333, 0.0, 0.1215], ["C", 0.1667, 0.1667, 0.1215], ["C", 0.3333, 0.5, 0.1215], ["C", 0.5, 0.8333, 0.1215], ["C", 0.5, 0.3333, 0.1215], ["C", 0.6667, 0.6667, 0.1215], ["C", 0.8333, 0.0, 0.1215], ["C", 0.6667, 0.1667, 0.1215], ["C", 0.8333, 0.5, 0.1215], ["C", 0.0, 0.8333, 0.1215], ["C", 0.0, 0.3333, 0.1215], ["Si", 0.1667, 0.6667, 0.162], ["Si", 0.3333, 0.0, 0.162], ["Si", 0.1667, 0.1667, 0.162], ["Si", 0.3333, 0.5, 0.162], ["Si", 0.5, 0.8333, 0.162], ["Si", 0.5, 0.3333, 0.162], ["Si", 0.6667, 0.6667, 0.162], ["Si", 0.8333, 0.0, 0.162], ["Si", 0.6667, 0.1667, 0.162], ["Si", 0.8333, 0.5, 0.162], ["Si", 0.0, 0.8333, 0.162], ["Si", 0.0, 0.3333, 0.162], ["C", 1.0, 0.5, 0.1753], ["C", 0.1667, 0.8333, 0.1753], ["C", 0.0, 0.0, 0.1753], ["C", 0.1667, 0.3333, 0.1753], ["C", 0.3333, 0.6667, 0.1753], ["C", 0.3333, 0.1667, 0.1753], ["C", 0.5, 0.5, 0.1753], ["C", 0.6667, 0.8333, 0.1753], ["C", 0.5, 1.0, 0.1753], ["C", 0.6667, 0.3333, 0.1753], ["C", 0.8333, 0.6667, 0.1753], ["C", 0.8333, 0.1667, 0.1753], ["Si", 1.0, 0.5, 0.216], ["Si", 0.1667, 0.8333, 0.216], ["Si", 0.0, 0.0, 0.216], ["Si", 0.1667, 0.3333, 0.216], ["Si", 0.3333, 0.6667, 0.216], ["Si", 0.3333, 0.1667, 0.216], ["Si", 0.5, 0.5, 0.216], ["Si", 0.6667, 0.8333, 0.216], ["Si", 0.5, 1.0, 0.216], ["Si", 0.6667, 0.3333, 0.216], ["Si", 0.8333, 0.6667, 0.216], ["Si", 0.8333, 0.1667, 0.216], ["C", 0.1667, 0.6667, 0.2295], ["C", 0.3333, 0.0, 0.2295], ["C", 0.1667, 0.1667, 0.2295], ["C", 0.3333, 0.5, 0.2295], ["C", 0.5, 0.8333, 0.2295], ["C", 0.5, 0.3333, 0.2295], ["C", 0.6667, 0.6667, 0.2295], ["C", 0.8333, 0.0, 0.2295], ["C", 0.6667, 0.1667, 0.2295], ["C", 0.8333, 0.5, 0.2295], ["C", 0.0, 0.8333, 0.2295], ["C", 0.0, 0.3333, 0.2295], ["H", 0.1667, 0.6667, 0.2524], ["H", 0.3333, 0.0, 0.2524], ["H", 0.1667, 0.1667, 0.2524], ["H", 0.3333, 0.5, 0.2524], ["H", 0.5, 0.8333, 0.2524], ["H", 0.5, 0.3333, 0.2524], ["H", 0.6667, 0.6667, 0.2524], ["H", 0.8333, 0.0, 0.2524], ["H", 0.6667, 0.1667, 0.2524], ["H", 0.8333, 0.5, 0.2524], ["H", 0.0, 0.8333, 0.2524], ["H", 0.0, 0.3333, 0.2524], ["Si", 0.3815, 0.3719, 0.7805], ["Si", 0.8114, 0.8329, 0.7076], ["O", 0.8566, 0.2452, 0.8188], ["O", 0.0775, 0.3739, 0.7222], ["O", 0.4376, 0.4762, 0.6213], ["O", 0.9996, 0.99, 0.9666], ["O", 0.3693, 0.1799, 0.9633], ["O", 0.379, 0.9104, 0.6723], ["O", 0.1351, 0.3521, 0.9641], ["O", 0.8063, 0.9817, 0.8085], ["O", 0.656, 0.3241, 0.9656], ["Si", 0.5074, 0.6552, 0.9505], ["O", 0.9581, 0.3497, 0.8685], ["Si", 0.7239, 0.81, 0.8066], ["O", 0.7817, 0.8073, 0.6736], ["O", 0.6471, 0.8016, 0.9641], ["Si", 0.2859, 0.2429, 0.8741], ["O", 0.8945, 0.2551, 0.6229], ["O", 0.5027, 0.6403, 0.6628], ["O", 0.2803, 0.8479, 0.8399], ["O", 0.7147, 0.0828, 0.8614], ["O", 0.9865, 0.8474, 0.918], ["Si", 0.8067, 0.2146, 0.684], ["O", 0.5119, 0.1972, 0.6664], ["O", 0.8922, 0.327, 0.9337], ["Si", 0.9133, 0.1488, 0.8007], ["O", 0.5471, 0.2114, 0.9161], ["Ge", 0.0718, 0.3329, 0.8924], ["O", 0.5119, 0.717, 0.7525], ["O", 0.5175, 0.6359, 0.9164], ["O", 0.9129, 0.1693, 0.766], ["Si", 0.6172, 0.6473, 0.7529], ["Si", 0.4954, 0.8599, 0.7557], ["O", 0.1615, 0.8581, 0.623], ["O", 0.2053, 0.587, 0.7577], ["Si", 0.8619, 0.74, 0.8585], ["O", 0.0748, 0.1801, 0.8092], ["O", 0.461, 0.3343, 0.8793], ["Si", 0.6344, 0.965, 0.8862], ["O", 0.2111, 0.8856, 0.8906], ["O", 0.1582, 0.0209, 0.669], ["O", 0.5073, 0.0382, 0.9637], ["O", 0.1983, 0.4497, 0.6566], ["O", 0.4483, 0.0953, 0.8655], ["O", 0.3297, 0.6541, 0.6216], ["O", 0.7277, 0.639, 0.8805], ["Si", 0.2052, 0.5479, 0.7241], ["O", 0.2509, 0.157, 0.8445], ["O", 0.4581, 0.8783, 0.8845], ["O", 0.6769, 0.3488, 0.6221], ["O", 0.5549, 0.7522, 0.813], ["Si", 0.841, 0.1555, 0.932], ["O", 0.1853, 0.1796, 0.7138], ["Ge", 0.1107, 0.7943, 0.8242], ["O", 0.1586, 0.8412, 0.966], ["Si", 0.1601, 0.0027, 0.6356], ["Si", 0.425, 0.6027, 0.8259], ["O", 0.4102, 0.4597, 0.8105], ["O", 0.6441, 0.0071, 0.7622], ["O", 0.6505, 0.5233, 0.6659], ["Si", 0.3139, 0.8547, 0.7042], ["O", 0.9818, 0.9067, 0.8679], ["O", 0.2787, 0.6016, 0.8153], ["O", 0.9827, 0.8951, 0.713], ["Si", 0.5172, 0.187, 0.9502], ["O", 0.9704, 0.6815, 0.8481], ["O", 0.3266, 0.4972, 0.7156], ["O", 0.1384, 0.2835, 0.6183], ["O", 0.2076, 0.6771, 0.7049], ["O", 0.3654, 0.663, 0.9634], ["O", 0.0162, 0.9972, 0.622], ["O", 0.5013, 0.0138, 0.6235], ["O", 0.0357, 0.5359, 0.9666], ["O", 0.7025, 0.3169, 0.8636], ["O", 0.782, 0.7444, 0.8302], ["O", 0.6607, 0.7997, 0.6245], ["Si", 0.5159, 0.0498, 0.6579], ["O", 0.7952, 0.6654, 0.6245], ["Si", 0.1431, 0.0152, 0.7036], ["O", 0.9722, 0.1656, 0.9116], ["O", 0.2194, 0.3489, 0.8741], ["Si", 0.5916, 0.6705, 0.8845], ["Si", 0.5498, 0.2464, 0.8815], ["O", 0.2437, 0.339, 0.7607], ["Si", 0.2418, 0.6733, 0.7877], ["O", 0.15, 0.4834, 0.9159], ["Ge", 0.6618, 0.3723, 0.659], ["Si", 0.3648, 0.5517, 0.6428], ["Si", 0.0593, 0.4302, 0.9455], ["Si", 0.0466, 0.3064, 0.6439], ["O", 0.1088, 0.9445, 0.8088], ["O", 0.8464, 0.6794, 0.9663], ["O", 0.1007, 0.685, 0.7959], ["Si", 0.7873, 0.0843, 0.7419], ["O", 0.6721, 0.0757, 0.6683], ["O", 0.2438, 0.9514, 0.7151], ["O", 0.7398, 0.7435, 0.7767], ["O", 0.3289, 0.2059, 0.7911], ["O", 0.7068, 0.6789, 0.7234], ["O", 0.8254, 0.1192, 0.966], ["Ge", 0.9998, 0.8354, 0.9537], ["Si", 0.0989, 0.946, 0.8936], ["O", 0.3039, 0.1412, 0.6215], ["O", 0.7861, 0.1943, 0.7183], ["Si", 0.8068, 0.2511, 0.852], ["O", 0.9588, 0.2244, 0.6724], ["O", 0.379, 0.8326, 0.7804], ["Si", 0.6751, 0.6835, 0.6503], ["O", 0.6807, 0.8453, 0.8818], ["O", 0.4467, 0.8887, 0.7249], ["O", 0.8078, 0.3639, 0.6752], ["O", 0.5267, 0.4742, 0.7611], ["O", 0.6894, 0.0457, 0.917], ["Si", 0.3479, 0.9239, 0.8703], ["O", 0.4667, 0.6024, 0.8597], ["Si", 0.2062, 0.3302, 0.7269], ["O", 0.2009, 0.1187, 0.8985], ["O", 0.5013, 0.5135, 0.9656], ["O", 0.7885, 0.9579, 0.7227], ["Si", 0.1882, 0.1198, 0.8125]]}, "structure_after_r2scan": {"lattice_angstrom": [[9.228, 5.328, 0.0], [-9.228, 5.328, 0.0], [0.0, 0.0, 46.637]], "sites_fractional": [["Si", 0.9981, 0.5006, 0.5804], ["Si", 0.1629, 0.8368, 0.5879], ["Si", 0.9988, 0.9992, 0.5875], ["Si", 0.1636, 0.325, 0.5846], ["Si", 0.3335, 0.6656, 0.5872], ["Si", 0.3288, 0.1625, 0.5869], ["Si", 0.4869, 0.4952, 0.5875], ["Si", 0.6638, 0.8272, 0.5906], ["Si", 0.5002, 0.0015, 0.589], ["Si", 0.6638, 0.334, 0.5884], ["Si", 0.8221, 0.6676, 0.5903], ["Si", 0.842, 0.1826, 0.5899], ["C", 0.1661, 0.6698, 0.5753], ["C", 0.3334, 0.9983, 0.5739], ["C", 0.1649, 0.1619, 0.572], ["C", 0.3261, 0.4975, 0.5726], ["C", 0.5005, 0.8345, 0.5755], ["C", 0.4964, 0.332, 0.575], ["C", 0.6586, 0.6621, 0.5741], ["C", 0.8318, 0.0044, 0.5775], ["C", 0.6687, 0.1694, 0.5756], ["C", 0.8309, 0.5026, 0.5753], ["C", 0.9932, 0.8296, 0.5744], ["C", 0.0022, 0.3365, 0.572], ["Si", 0.1671, 0.6679, 0.5332], ["Si", 0.3334, 0.9998, 0.5338], ["Si", 0.1668, 0.1653, 0.5328], ["Si", 0.3327, 0.4997, 0.533], ["Si", 0.501, 0.8337, 0.5345], ["Si", 0.4991, 0.3327, 0.5341], ["Si", 0.6652, 0.6661, 0.5342], ["Si", 0.8323, 0.0007, 0.5351], ["Si", 0.667, 0.1664, 0.5345], ["Si", 0.8324, 0.5009, 0.5334], ["Si", 0.9982, 0.8326, 0.5341], ["Si", 0.0002, 0.3332, 0.5321], ["C", 0.1667, 0.5, 0.5202], ["C", 0.3333, 0.8333, 0.5202], ["C", 0.1667, 1.0, 0.5202], ["C", 0.3333, 0.3333, 0.5202], ["C", 0.5, 0.6667, 0.5202], ["C", 0.5, 0.1667, 0.5202], ["C", 0.6667, 0.5, 0.5202], ["C", 0.8333, 0.8333, 0.5202], ["C", 0.6667, 1.0, 0.5202], ["C", 0.8333, 0.3333, 0.5202], ["C", 0.0, 0.6667, 0.5202], ["C", 0.0, 0.1667, 0.5202], ["Si", 0.1667, 0.5, 0.4796], ["Si", 0.3333, 0.8333, 0.4796], ["Si", 0.1667, 1.0, 0.4796], ["Si", 0.3333, 0.3333, 0.4796], ["Si", 0.5, 0.6667, 0.4796], ["Si", 0.5, 0.1667, 0.4796], ["Si", 0.6667, 0.5, 0.4796], ["Si", 0.8333, 0.8333, 0.4796], ["Si", 0.6667, 1.0, 0.4796], ["Si", 0.8333, 0.3333, 0.4796], ["Si", 0.0, 0.6667, 0.4796], ["Si", 0.0, 0.1667, 0.4796], ["C", 0.1667, 0.6667, 0.4661], ["C", 0.3333, 0.0, 0.4661], ["C", 0.1667, 0.1667, 0.4661], ["C", 0.3333, 0.5, 0.4661], ["C", 0.5, 0.8333, 0.4661], ["C", 0.5, 0.3333, 0.4661], ["C", 0.6667, 0.6667, 0.4661], ["C", 0.8333, 0.0, 0.4661], ["C", 0.6667, 0.1667, 0.4661], ["C", 0.8333, 0.5, 0.4661], ["C", 0.0, 0.8333, 0.4661], ["C", 0.0, 0.3333, 0.4661], ["Si", 0.1667, 0.6667, 0.4256], ["Si", 0.3333, 0.0, 0.4256], ["Si", 0.1667, 0.1667, 0.4256], ["Si", 0.3333, 0.5, 0.4256], ["Si", 0.5, 0.8333, 0.4256], ["Si", 0.5, 0.3333, 0.4256], ["Si", 0.6667, 0.6667, 0.4256], ["Si", 0.8333, 0.0, 0.4256], ["Si", 0.6667, 0.1667, 0.4256], ["Si", 0.8333, 0.5, 0.4256], ["Si", 0.0, 0.8333, 0.4256], ["Si", 0.0, 0.3333, 0.4256], ["C", 1.0, 0.5, 0.4123], ["C", 0.1667, 0.8333, 0.4123], ["C", 0.0, 0.0, 0.4123], ["C", 0.1667, 0.3333, 0.4123], ["C", 0.3333, 0.6667, 0.4123], ["C", 0.3333, 0.1667, 0.4123], ["C", 0.5, 0.5, 0.4123], ["C", 0.6667, 0.8333, 0.4123], ["C", 0.5, 1.0, 0.4123], ["C", 0.6667, 0.3333, 0.4123], ["C", 0.8333, 0.6667, 0.4123], ["C", 0.8333, 0.1667, 0.4123], ["Si", 1.0, 0.5, 0.3717], ["Si", 0.1667, 0.8333, 0.3717], ["Si", 0.0, 0.0, 0.3717], ["Si", 0.1667, 0.3333, 0.3717], ["Si", 0.3333, 0.6667, 0.3717], ["Si", 0.3333, 0.1667, 0.3717], ["Si", 0.5, 0.5, 0.3717], ["Si", 0.6667, 0.8333, 0.3717], ["Si", 0.5, 1.0, 0.3717], ["Si", 0.6667, 0.3333, 0.3717], ["Si", 0.8333, 0.6667, 0.3717], ["Si", 0.8333, 0.1667, 0.3717], ["C", 0.1667, 0.6667, 0.3581], ["C", 0.3333, 0.0, 0.3581], ["C", 0.1667, 0.1667, 0.3581], ["C", 0.3333, 0.5, 0.3581], ["C", 0.5, 0.8333, 0.3581], ["C", 0.5, 0.3333, 0.3581], ["C", 0.6667, 0.6667, 0.3581], ["C", 0.8333, 0.0, 0.3581], ["C", 0.6667, 0.1667, 0.3581], ["C", 0.8333, 0.5, 0.3581], ["C", 0.0, 0.8333, 0.3581], ["C", 0.0, 0.3333, 0.3581], ["H", 0.1667, 0.6667, 0.3352], ["H", 0.3333, 0.0, 0.3352], ["H", 0.1667, 0.1667, 0.3352], ["H", 0.3333, 0.5, 0.3352], ["H", 0.5, 0.8333, 0.3352], ["H", 0.5, 0.3333, 0.3352], ["H", 0.6667, 0.6667, 0.3352], ["H", 0.8333, 0.0, 0.3352], ["H", 0.6667, 0.1667, 0.3352], ["H", 0.8333, 0.5, 0.3352], ["H", 0.0, 0.8333, 0.3352], ["H", 0.0, 0.3333, 0.3352], ["Si", 0.0052, 0.5051, 0.0009], ["Si", 0.1696, 0.835, 0.0012], ["Si", 0.0008, 0.9991, 0.0011], ["Si", 0.1619, 0.336, 0.9989], ["Si", 0.3399, 0.6668, 0.9986], ["Si", 0.3388, 0.1689, 0.9985], ["Si", 0.5004, 0.4981, 0.0009], ["Si", 0.6668, 0.8291, 0.9993], ["Si", 0.5022, 0.0045, 0.999], ["Si", 0.6693, 0.3333, 0.0006], ["Si", 0.8336, 0.6663, 0.0015], ["Si", 0.8316, 0.1584, 0.0002], ["C", 0.1739, 0.6695, 0.0132], ["C", 0.3355, 0.002, 0.0133], ["C", 0.1697, 0.1703, 0.0113], ["C", 0.3321, 0.4983, 0.0132], ["C", 0.5025, 0.8364, 0.0121], ["C", 0.5019, 0.3335, 0.0137], ["C", 0.6667, 0.665, 0.0142], ["C", 0.8329, 0.995, 0.0139], ["C", 0.6692, 0.1662, 0.0136], ["C", 0.8356, 0.5003, 0.0132], ["C", 0.0018, 0.8331, 0.0148], ["C", 0.9961, 0.3318, 0.0134], ["Si", 0.1689, 0.6674, 0.0539], ["Si", 0.3338, 0.0005, 0.0538], ["Si", 0.1679, 0.1679, 0.0532], ["Si", 0.3325, 0.4995, 0.0537], ["Si", 0.5002, 0.8342, 0.0533], ["Si", 0.4999, 0.3332, 0.054], ["Si", 0.6668, 0.6666, 0.0542], ["Si", 0.8325, 0.9983, 0.0541], ["Si", 0.6671, 0.1663, 0.0539], ["Si", 0.8334, 0.4996, 0.054], ["Si", 0.0001, 0.8333, 0.0545], ["Si", 0.9988, 0.3328, 0.0538], ["C", 0.1667, 0.5, 0.0674], ["C", 0.3333, 0.8333, 0.0674], ["C", 0.1667, 1.0, 0.0674], ["C", 0.3333, 0.3333, 0.0674], ["C", 0.5, 0.6667, 0.0674], ["C", 0.5, 0.1667, 0.0674], ["C", 0.6667, 0.5, 0.0674], ["C", 0.8333, 0.8333, 0.0674], ["C", 0.6667, 1.0, 0.0674], ["C", 0.8333, 0.3333, 0.0674], ["C", 0.0, 0.6667, 0.0674], ["C", 0.0, 0.1667, 0.0674], ["Si", 0.1667, 0.5, 0.108], ["Si", 0.3333, 0.8333, 0.108], ["Si", 0.1667, 1.0, 0.108], ["Si", 0.3333, 0.3333, 0.108], ["Si", 0.5, 0.6667, 0.108], ["Si", 0.5, 0.1667, 0.108], ["Si", 0.6667, 0.5, 0.108], ["Si", 0.8333, 0.8333, 0.108], ["Si", 0.6667, 1.0, 0.108], ["Si", 0.8333, 0.3333, 0.108], ["Si", 0.0, 0.6667, 0.108], ["Si", 0.0, 0.1667, 0.108], ["C", 0.1667, 0.6667, 0.1215], ["C", 0.3333, 0.0, 0.1215], ["C", 0.1667, 0.1667, 0.1215], ["C", 0.3333, 0.5, 0.1215], ["C", 0.5, 0.8333, 0.1215], ["C", 0.5, 0.3333, 0.1215], ["C", 0.6667, 0.6667, 0.1215], ["C", 0.8333, 0.0, 0.1215], ["C", 0.6667, 0.1667, 0.1215], ["C", 0.8333, 0.5, 0.1215], ["C", 0.0, 0.8333, 0.1215], ["C", 0.0, 0.3333, 0.1215], ["Si", 0.1667, 0.6667, 0.162], ["Si", 0.3333, 0.0, 0.162], ["Si", 0.1667, 0.1667, 0.162], ["Si", 0.3333, 0.5, 0.162], ["Si", 0.5, 0.8333, 0.162], ["Si", 0.5, 0.3333, 0.162], ["Si", 0.6667, 0.6667, 0.162], ["Si", 0.8333, 0.0, 0.162], ["Si", 0.6667, 0.1667, 0.162], ["Si", 0.8333, 0.5, 0.162], ["Si", 0.0, 0.8333, 0.162], ["Si", 0.0, 0.3333, 0.162], ["C", 1.0, 0.5, 0.1753], ["C", 0.1667, 0.8333, 0.1753], ["C", 0.0, 0.0, 0.1753], ["C", 0.1667, 0.3333, 0.1753], ["C", 0.3333, 0.6667, 0.1753], ["C", 0.3333, 0.1667, 0.1753], ["C", 0.5, 0.5, 0.1753], ["C", 0.6667, 0.8333, 0.1753], ["C", 0.5, 1.0, 0.1753], ["C", 0.6667, 0.3333, 0.1753], ["C", 0.8333, 0.6667, 0.1753], ["C", 0.8333, 0.1667, 0.1753], ["Si", 1.0, 0.5, 0.216], ["Si", 0.1667, 0.8333, 0.216], ["Si", 0.0, 0.0, 0.216], ["Si", 0.1667, 0.3333, 0.216], ["Si", 0.3333, 0.6667, 0.216], ["Si", 0.3333, 0.1667, 0.216], ["Si", 0.5, 0.5, 0.216], ["Si", 0.6667, 0.8333, 0.216], ["Si", 0.5, 1.0, 0.216], ["Si", 0.6667, 0.3333, 0.216], ["Si", 0.8333, 0.6667, 0.216], ["Si", 0.8333, 0.1667, 0.216], ["C", 0.1667, 0.6667, 0.2295], ["C", 0.3333, 0.0, 0.2295], ["C", 0.1667, 0.1667, 0.2295], ["C", 0.3333, 0.5, 0.2295], ["C", 0.5, 0.8333, 0.2295], ["C", 0.5, 0.3333, 0.2295], ["C", 0.6667, 0.6667, 0.2295], ["C", 0.8333, 0.0, 0.2295], ["C", 0.6667, 0.1667, 0.2295], ["C", 0.8333, 0.5, 0.2295], ["C", 0.0, 0.8333, 0.2295], ["C", 0.0, 0.3333, 0.2295], ["H", 0.1667, 0.6667, 0.2524], ["H", 0.3333, 0.0, 0.2524], ["H", 0.1667, 0.1667, 0.2524], ["H", 0.3333, 0.5, 0.2524], ["H", 0.5, 0.8333, 0.2524], ["H", 0.5, 0.3333, 0.2524], ["H", 0.6667, 0.6667, 0.2524], ["H", 0.8333, 0.0, 0.2524], ["H", 0.6667, 0.1667, 0.2524], ["H", 0.8333, 0.5, 0.2524], ["H", 0.0, 0.8333, 0.2524], ["H", 0.0, 0.3333, 0.2524], ["Si", 0.3874, 0.3635, 0.7808], ["Si", 0.8145, 0.8268, 0.7073], ["O", 0.8611, 0.2353, 0.8185], ["O", 0.084, 0.3657, 0.7225], ["O", 0.4386, 0.4767, 0.6214], ["O", 0.9973, 0.9844, 0.9661], ["O", 0.3702, 0.1766, 0.9634], ["O", 0.3813, 0.9034, 0.6723], ["O", 0.1346, 0.3477, 0.9643], ["O", 0.8128, 0.9731, 0.8079], ["O", 0.6557, 0.3196, 0.9657], ["Si", 0.5082, 0.6516, 0.9504], ["O", 0.9632, 0.3369, 0.8684], ["Si", 0.7297, 0.8016, 0.8066], ["O", 0.7835, 0.8028, 0.6735], ["O", 0.6467, 0.7985, 0.9642], ["Si", 0.2894, 0.2303, 0.8742], ["O", 0.8948, 0.2578, 0.6228], ["O", 0.5034, 0.6405, 0.663], ["O", 0.2827, 0.8418, 0.8393], ["O", 0.722, 0.072, 0.8611], ["O", 0.991, 0.8352, 0.9177], ["Si", 0.8067, 0.2122, 0.6841], ["O", 0.5096, 0.191, 0.6665], ["O", 0.894, 0.3198, 0.9324], ["Si", 0.9189, 0.1405, 0.8003], ["O", 0.5489, 0.2025, 0.9163], ["Ge", 0.0755, 0.3221, 0.893], ["O", 0.5187, 0.7113, 0.7527], ["O", 0.5215, 0.6298, 0.9165], ["O", 0.9179, 0.1607, 0.7657], ["Si", 0.6228, 0.6403, 0.753], ["Si", 0.5005, 0.8532, 0.7555], ["O", 0.1618, 0.8554, 0.623], ["O", 0.214, 0.5805, 0.7574], ["Si", 0.8665, 0.7284, 0.8584], ["O", 0.0807, 0.1724, 0.8088], ["O", 0.465, 0.3237, 0.8788], ["Si", 0.6401, 0.955, 0.8859], ["O", 0.2168, 0.8715, 0.8909], ["O", 0.1616, 0.0138, 0.6691], ["O", 0.5072, 0.0339, 0.964], ["O", 0.1986, 0.4496, 0.6563], ["O", 0.4523, 0.0845, 0.8659], ["O", 0.3307, 0.6542, 0.6217], ["O", 0.7319, 0.6283, 0.8805], ["Si", 0.2118, 0.5396, 0.7239], ["O", 0.2523, 0.1445, 0.8445], ["O", 0.4641, 0.8665, 0.8831], ["O", 0.676, 0.345, 0.6224], ["O", 0.5609, 0.7438, 0.8131], ["Si", 0.8424, 0.1481, 0.932], ["O", 0.1913, 0.1712, 0.714], ["Ge", 0.113, 0.7848, 0.8236], ["O", 0.1579, 0.8381, 0.966], ["Si", 0.1613, 0.9998, 0.6356], ["Si", 0.4303, 0.5948, 0.8259], ["O", 0.4137, 0.4503, 0.8109], ["O", 0.6484, 0.0016, 0.7617], ["O", 0.6472, 0.5184, 0.6656], ["Si", 0.3171, 0.8457, 0.7041], ["O", 0.9896, 0.8944, 0.8676], ["O", 0.2849, 0.595, 0.8151], ["O", 0.9855, 0.8875, 0.7128], ["Si", 0.5174, 0.1819, 0.9503], ["O", 0.9723, 0.6681, 0.8472], ["O", 0.3331, 0.4883, 0.7155], ["O", 0.136, 0.2808, 0.6183], ["O", 0.2124, 0.6677, 0.7046], ["O", 0.3663, 0.6599, 0.9632], ["O", 0.0178, 0.9959, 0.6223], ["O", 0.5031, 0.0105, 0.6236], ["O", 0.0323, 0.5276, 0.9661], ["O", 0.707, 0.3046, 0.8638], ["O", 0.7867, 0.737, 0.8305], ["O", 0.6606, 0.7978, 0.6245], ["Si", 0.5161, 0.0447, 0.6579], ["O", 0.7945, 0.6638, 0.6245], ["Si", 0.1466, 0.0064, 0.7036], ["O", 0.9758, 0.1559, 0.9126], ["O", 0.223, 0.3361, 0.875], ["Si", 0.5967, 0.6615, 0.8846], ["Si", 0.5539, 0.2363, 0.8817], ["O", 0.25, 0.3293, 0.7608], ["Si", 0.248, 0.6661, 0.7875], ["O", 0.1525, 0.4752, 0.9158], ["Ge", 0.6582, 0.367, 0.6591], ["Si", 0.3661, 0.5523, 0.6428], ["Si", 0.0594, 0.424, 0.9452], ["Si", 0.0465, 0.3072, 0.6436], ["O", 0.1115, 0.9351, 0.8081], ["O", 0.8456, 0.6759, 0.9663], ["O", 0.1058, 0.6764, 0.7953], ["Si", 0.7916, 0.0789, 0.7416], ["O", 0.6721, 0.072, 0.6689], ["O", 0.2452, 0.9405, 0.7152], ["O", 0.7457, 0.7343, 0.7768], ["O", 0.3356, 0.1979, 0.7915], ["O", 0.7122, 0.6732, 0.7234], ["O", 0.8233, 0.1173, 0.9662], ["Ge", 0.999, 0.8304, 0.9537], ["Si", 0.1054, 0.9331, 0.8935], ["O", 0.3038, 0.1393, 0.6216], ["O", 0.7906, 0.1911, 0.7185], ["Si", 0.8118, 0.2405, 0.8519], ["O", 0.9592, 0.2251, 0.6722], ["O", 0.3849, 0.8259, 0.7805], ["Si", 0.6753, 0.6811, 0.65], ["O", 0.6888, 0.8365, 0.8823], ["O", 0.4495, 0.8801, 0.7248], ["O", 0.8042, 0.3599, 0.6756], ["O", 0.5326, 0.4679, 0.7616], ["O", 0.6919, 0.0362, 0.9167], ["Si", 0.3523, 0.9125, 0.8698], ["O", 0.4716, 0.5944, 0.8598], ["Si", 0.2127, 0.3221, 0.727], ["O", 0.2072, 0.1056, 0.8987], ["O", 0.5015, 0.5106, 0.9659], ["O", 0.7927, 0.9529, 0.7222], ["Si", 0.1926, 0.1104, 0.8123]]}, "definitions": "The barrier for holes is the channel's valence edge less the insulator's, and that for electrons is the insulator's conduction edge less the channel's. By our own rule, the glass's valence edge passes over one filled level for every 20 anions, which in oxides usually puts it 0.2 to 0.7 eV under the highest, and with nitrogen can put it further. Its conduction edge passes over up to as many empty levels that are spread over fewer than ten atoms.", "run_times": ["r²SCAN and HSE06 on the channel's crystal (8 atoms): 8 s on 16 vCPUs (Intel Xeon).", "melt, quench and vibrations of the glass with PET-MAD, 6 runs (117 atoms): 914 to 1,904 s each on 4 vCPUs (AMD EPYC, Intel Xeon).", "r²SCAN relaxation of the glass in the DFT code, 6 runs (117 atoms): 102 to 720 s each on 16 vCPUs (AMD EPYC, Intel Xeon).", "levels of the glass in the DFT code, once with HSE06 and twice with dielectric-dependent PBE0, 6 runs (117 atoms): 226 to 558 s each on 16 vCPUs (AMD EPYC, Intel Xeon).", "melt and quench of the insulator on the channel with PET-MAD, 10 runs (288 atoms): 1,011 to 1,777 s each on 16 vCPUs (AMD EPYC).", "r²SCAN relaxation of the stack in the DFT code, 10 runs (384 atoms): 192 to 573 s each on 16 vCPUs (Intel Xeon)."]}